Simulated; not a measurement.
{"formula": "MgCrV(PO4)2F2", "space_group": "P-1", "property": "a calculation that gave no result", "of": {"calculation": "a core-hole calculation", "settings": {"element": "P"}}, "method": {"name": "a core-hole calculation in r²SCAN, for the crystal as relaxed in r²SCAN+U (U = 1 eV on Cr and 1 eV on V)", "program": "VASP 6.6.1"}, "notes": ["The remaining notes are on the crystal's structure and ground state.", "In our tests on oxides, the gap in r²SCAN with a U missed measured ones by 0.5 eV on average, and was about as often too wide as too narrow.", "r²SCAN+U can choose the wrong magnetic order, or give one to a crystal that really has none."], "structure": {"cell": {"a": 5.087, "b": 5.384, "c": 7.277, "alpha": 110.87, "beta": 108.65, "gamma": 91.8}, "sites": [["Mg", "1a", 0, 0, 0], ["Cr", "1c", 0, 0.5, 0], ["V", "1f", 0.5, 0, 0.5], ["P", "2i", 0.3834, 0.6038, 0.7453], ["O", "2i", 0.1791, 0.6812, 0.8688], ["O", "2i", 0.3095, 0.3103, 0.0897], ["O", "2i", 0.3231, 0.3014, 0.6261], ["O", "2i", 0.3466, 0.769, 0.6112], ["F", "2i", 0.1443, 0.8538, 0.2311]], "relaxed_in": "r²SCAN+U (U = 1 eV on Cr and 1 eV on V)", "starting_structure": "a calculated one from the Materials Project"}, "ground_state": {"method": "r²SCAN+U", "program": "our DFT code", "energy_above_hull_meV_per_atom": 39, "magnetic_order": "antiferromagnetic"}, "notes_on_the_results": {"notes": ["The electrons did not reach self-consistency."]}, "run_times": {"this_calculation": ["VASP, r²SCAN ground state with its core levels (30 atoms, 120 k-points, spin-polarised): 35 min on 16 vCPUs (Intel Xeon).", "VASP, r²SCAN ΔSCF core-level binding energy from a ground state and a core-hole run, with its SCF unconverged (120 atoms, 8 k-points, spin-polarised): 6.3 h on 16 vCPUs (AMD EPYC).", "Together these used 110 vCPU-hours."]}}